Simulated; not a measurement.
{"material": "amorphous P₀.₈Ti₀.₂O₂.₄ on 4H-SiC", "family": "amorphous insulators on GaN and silicon carbide", "design": {"channel": "4H-SiC", "host": "P", "guest": "Ti", "share": 0.2, "nitrogen": 0}, "what": "one periodic stack of amorphous P₀.₈Ti₀.₂O₂.₄ and 4H-SiC(0001), with two interfaces", "formula": "Ti6C120H24O84P24Si120", "method": "Quenched from the melt with the learned potential PET-MAD, and partly relaxed in r²SCAN with the channel's inner planes held. The barriers use this stack's line-up, HSE06 edges for the channel, and dielectric-dependent PBE0 edges for the vibrating glass. The channel is two mirrored halves, whose backs are capped with hydrogen and face each other across a gap.", "check_against_measurements": {"summary": "Barriers for holes were compared with 18 photoemission values from three groups, mostly of simple oxides on GaN. A change of insulator within one group's values was 0.63 eV off, against 1.03 eV for predicting no change, but among the metal oxides alone it was hardly better than predicting no change. Barriers for electrons failed the same check (1.6 eV off, no better than no change), and oxynitrides, the interface's own dipole and the other properties are unchecked.", "properties": {"barrier for holes": {"bar": "missed, with an error in a change of 0.63 eV, where 0.5 was allowed and predicting no change gives 1.03", "least_change_taken_as_resolved": "0.65 eV"}}, "failed": {"barrier for electrons": "an error in a change of 1.63 eV, against a bar of 0.50 and 1.60 for predicting no change"}}, "known_limit": "Against 12 measured cases on GaN and SiC, ten of this method's conduction edges were within about 0.8 eV, as often high as low. MgO's was about 3 eV too low, and that of an oxide of Al and Ti 1.5 eV too high. So a change in the barrier for electrons between insulators was no better than predicting none.", "caveats": ["By our own rule, a cell is partly crystallised if its cations' strongest Bragg peak is over half a perfect crystal's. Glassy ones have 0.15 to 0.4 of it, and some lie between.", "The hybrid's gaps of these glasses can miss those of real films by about 2 eV either way. Silica's is 9.9 eV against a measured 8.9 (Afanas'ev and Stesmans, 2000), and MgO's barriers on GaN are 2.3 eV for holes and 0.1 for electrons, against a measured 1.2 and 2.8 (Supardan and colleagues, 2019)."], "quench_ps": 14.1, "partly_crystallised": false, "strongest_bragg_peak_of_the_cations": 0.224, "barriers_ev": {"electrons": 3.086, "holes": 0.317}, "r2scan_gap_at_one_k_point_ev": 1.108, "largest_force_left_ev_angstrom": 0.218, "structure_from_learned_potential": {"lattice_angstrom": [[9.228, 5.328, 0.0], [-9.228, 5.328, 0.0], [0.0, 0.0, 47.093]], "sites_fractional": [["Si", 0.9925, 0.5051, 0.5862], ["Si", 0.1729, 0.8425, 0.5816], ["Si", 0.0029, 0.0028, 0.5819], ["Si", 0.1743, 0.3425, 0.5823], ["Si", 0.3355, 0.669, 0.581], ["Si", 0.3371, 0.1692, 0.5797], ["Si", 0.502, 0.5051, 0.5783], ["Si", 0.6714, 0.8421, 0.5823], ["Si", 0.4976, 0.0046, 0.5795], ["Si", 0.6705, 0.339, 0.5828], ["Si", 0.8314, 0.666, 0.5823], ["Si", 0.8322, 0.1659, 0.5828], ["C", 0.1662, 0.6689, 0.5711], ["C", 0.3336, 0.0035, 0.5657], ["C", 0.1689, 0.1722, 0.5695], ["C", 0.3341, 0.5042, 0.5666], ["C", 0.5018, 0.837, 0.5691], ["C", 0.5031, 0.3373, 0.5683], ["C", 0.6694, 0.6741, 0.5687], ["C", 0.8372, 0.004, 0.5685], ["C", 0.6686, 0.1704, 0.569], ["C", 0.8336, 0.503, 0.5681], ["C", 0.0009, 0.8348, 0.5697], ["C", 0.0014, 0.3381, 0.5722], ["Si", 0.1658, 0.6665, 0.5293], ["Si", 0.3331, 0.0003, 0.527], ["Si", 0.1667, 0.1677, 0.5285], ["Si", 0.3328, 0.5004, 0.5273], ["Si", 0.5003, 0.8336, 0.5283], ["Si", 0.501, 0.3338, 0.528], ["Si", 0.6677, 0.6685, 0.5282], ["Si", 0.834, 0.0006, 0.5284], ["Si", 0.6674, 0.1678, 0.5285], ["Si", 0.8337, 0.5004, 0.5286], ["Si", 0.0, 0.8332, 0.5288], ["Si", 1.0, 0.3346, 0.5297], ["C", 0.1667, 0.5, 0.5152], ["C", 0.3333, 0.8333, 0.5152], ["C", 0.1667, 1.0, 0.5152], ["C", 0.3333, 0.3333, 0.5152], ["C", 0.5, 0.6667, 0.5152], ["C", 0.5, 0.1667, 0.5152], ["C", 0.6667, 0.5, 0.5152], ["C", 0.8333, 0.8333, 0.5152], ["C", 0.6667, 1.0, 0.5152], ["C", 0.8333, 0.3333, 0.5152], ["C", 0.0, 0.6667, 0.5152], ["C", 0.0, 0.1667, 0.5152], ["Si", 0.1667, 0.5, 0.475], ["Si", 0.3333, 0.8333, 0.475], ["Si", 0.1667, 1.0, 0.475], ["Si", 0.3333, 0.3333, 0.475], ["Si", 0.5, 0.6667, 0.475], ["Si", 0.5, 0.1667, 0.475], ["Si", 0.6667, 0.5, 0.475], ["Si", 0.8333, 0.8333, 0.475], ["Si", 0.6667, 1.0, 0.475], ["Si", 0.8333, 0.3333, 0.475], ["Si", 0.0, 0.6667, 0.475], ["Si", 0.0, 0.1667, 0.475], ["C", 0.1667, 0.6667, 0.4616], ["C", 0.3333, 0.0, 0.4616], ["C", 0.1667, 0.1667, 0.4616], ["C", 0.3333, 0.5, 0.4616], ["C", 0.5, 0.8333, 0.4616], ["C", 0.5, 0.3333, 0.4616], ["C", 0.6667, 0.6667, 0.4616], ["C", 0.8333, 0.0, 0.4616], ["C", 0.6667, 0.1667, 0.4616], ["C", 0.8333, 0.5, 0.4616], ["C", 0.0, 0.8333, 0.4616], ["C", 0.0, 0.3333, 0.4616], ["Si", 0.1667, 0.6667, 0.4215], ["Si", 0.3333, 0.0, 0.4215], ["Si", 0.1667, 0.1667, 0.4215], ["Si", 0.3333, 0.5, 0.4215], ["Si", 0.5, 0.8333, 0.4215], ["Si", 0.5, 0.3333, 0.4215], ["Si", 0.6667, 0.6667, 0.4215], ["Si", 0.8333, 0.0, 0.4215], ["Si", 0.6667, 0.1667, 0.4215], ["Si", 0.8333, 0.5, 0.4215], ["Si", 0.0, 0.8333, 0.4215], ["Si", 0.0, 0.3333, 0.4215], ["C", 1.0, 0.5, 0.4083], ["C", 0.1667, 0.8333, 0.4083], ["C", 0.0, 0.0, 0.4083], ["C", 0.1667, 0.3333, 0.4083], ["C", 0.3333, 0.6667, 0.4083], ["C", 0.3333, 0.1667, 0.4083], ["C", 0.5, 0.5, 0.4083], ["C", 0.6667, 0.8333, 0.4083], ["C", 0.5, 1.0, 0.4083], ["C", 0.6667, 0.3333, 0.4083], ["C", 0.8333, 0.6667, 0.4083], ["C", 0.8333, 0.1667, 0.4083], ["Si", 1.0, 0.5, 0.3681], ["Si", 0.1667, 0.8333, 0.3681], ["Si", 0.0, 0.0, 0.3681], ["Si", 0.1667, 0.3333, 0.3681], ["Si", 0.3333, 0.6667, 0.3681], ["Si", 0.3333, 0.1667, 0.3681], ["Si", 0.5, 0.5, 0.3681], ["Si", 0.6667, 0.8333, 0.3681], ["Si", 0.5, 1.0, 0.3681], ["Si", 0.6667, 0.3333, 0.3681], ["Si", 0.8333, 0.6667, 0.3681], ["Si", 0.8333, 0.1667, 0.3681], ["C", 0.1667, 0.6667, 0.3547], ["C", 0.3333, 0.0, 0.3547], ["C", 0.1667, 0.1667, 0.3547], ["C", 0.3333, 0.5, 0.3547], ["C", 0.5, 0.8333, 0.3547], ["C", 0.5, 0.3333, 0.3547], ["C", 0.6667, 0.6667, 0.3547], ["C", 0.8333, 0.0, 0.3547], ["C", 0.6667, 0.1667, 0.3547], ["C", 0.8333, 0.5, 0.3547], ["C", 0.0, 0.8333, 0.3547], ["C", 0.0, 0.3333, 0.3547], ["H", 0.1667, 0.6667, 0.3319], ["H", 0.3333, 0.0, 0.3319], ["H", 0.1667, 0.1667, 0.3319], ["H", 0.3333, 0.5, 0.3319], ["H", 0.5, 0.8333, 0.3319], ["H", 0.5, 0.3333, 0.3319], ["H", 0.6667, 0.6667, 0.3319], ["H", 0.8333, 0.0, 0.3319], ["H", 0.6667, 0.1667, 0.3319], ["H", 0.8333, 0.5, 0.3319], ["H", 0.0, 0.8333, 0.3319], ["H", 0.0, 0.3333, 0.3319], ["Si", 0.0047, 0.5039, 0.0008], ["Si", 0.1662, 0.8296, 0.0008], ["Si", 0.0013, 0.002, 0.0], ["Si", 0.1632, 0.3303, 0.999], ["Si", 0.329, 0.6672, 0.0006], ["Si", 0.3348, 0.1682, 0.0012], ["Si", 0.5025, 0.5061, 0.0004], ["Si", 0.6692, 0.8402, 0.001], ["Si", 0.4994, 0.0036, 0.0007], ["Si", 0.6643, 0.3299, 0.0012], ["Si", 0.8266, 0.6638, 0.999], ["Si", 0.837, 0.1696, 0.0002], ["C", 0.1667, 0.6675, 0.0154], ["C", 0.3317, 0.9998, 0.0136], ["C", 0.1688, 0.1673, 0.0134], ["C", 0.3325, 0.5002, 0.0119], ["C", 0.4983, 0.8353, 0.0124], ["C", 0.5009, 0.3371, 0.0135], ["C", 0.6671, 0.6707, 0.0136], ["C", 0.8359, 0.0031, 0.014], ["C", 0.6676, 0.1662, 0.0137], ["C", 0.8323, 0.4995, 0.0118], ["C", 0.9972, 0.8305, 0.0115], ["C", 0.0013, 0.3363, 0.0136], ["Si", 0.1667, 0.6666, 0.0544], ["Si", 0.3328, 0.9996, 0.0538], ["Si", 0.167, 0.1669, 0.0535], ["Si", 0.3328, 0.4997, 0.0531], ["Si", 0.4995, 0.8339, 0.0534], ["Si", 0.4999, 0.3342, 0.0538], ["Si", 0.6671, 0.6676, 0.0538], ["Si", 0.834, 0.0007, 0.0538], ["Si", 0.6671, 0.1665, 0.0538], ["Si", 0.8332, 0.5, 0.0533], ["Si", 0.999, 0.8325, 0.053], ["Si", 0.0004, 0.3339, 0.0535], ["C", 0.1667, 0.5, 0.0667], ["C", 0.3333, 0.8333, 0.0667], ["C", 0.1667, 1.0, 0.0667], ["C", 0.3333, 0.3333, 0.0667], ["C", 0.5, 0.6667, 0.0667], ["C", 0.5, 0.1667, 0.0667], ["C", 0.6667, 0.5, 0.0667], ["C", 0.8333, 0.8333, 0.0667], ["C", 0.6667, 1.0, 0.0667], ["C", 0.8333, 0.3333, 0.0667], ["C", 0.0, 0.6667, 0.0667], ["C", 0.0, 0.1667, 0.0667], ["Si", 0.1667, 0.5, 0.1069], ["Si", 0.3333, 0.8333, 0.1069], ["Si", 0.1667, 1.0, 0.1069], ["Si", 0.3333, 0.3333, 0.1069], ["Si", 0.5, 0.6667, 0.1069], ["Si", 0.5, 0.1667, 0.1069], ["Si", 0.6667, 0.5, 0.1069], ["Si", 0.8333, 0.8333, 0.1069], ["Si", 0.6667, 1.0, 0.1069], ["Si", 0.8333, 0.3333, 0.1069], ["Si", 0.0, 0.6667, 0.1069], ["Si", 0.0, 0.1667, 0.1069], ["C", 0.1667, 0.6667, 0.1203], ["C", 0.3333, 0.0, 0.1203], ["C", 0.1667, 0.1667, 0.1203], ["C", 0.3333, 0.5, 0.1203], ["C", 0.5, 0.8333, 0.1203], ["C", 0.5, 0.3333, 0.1203], ["C", 0.6667, 0.6667, 0.1203], ["C", 0.8333, 0.0, 0.1203], ["C", 0.6667, 0.1667, 0.1203], ["C", 0.8333, 0.5, 0.1203], ["C", 0.0, 0.8333, 0.1203], ["C", 0.0, 0.3333, 0.1203], ["Si", 0.1667, 0.6667, 0.1604], ["Si", 0.3333, 0.0, 0.1604], ["Si", 0.1667, 0.1667, 0.1604], ["Si", 0.3333, 0.5, 0.1604], ["Si", 0.5, 0.8333, 0.1604], ["Si", 0.5, 0.3333, 0.1604], ["Si", 0.6667, 0.6667, 0.1604], ["Si", 0.8333, 0.0, 0.1604], ["Si", 0.6667, 0.1667, 0.1604], ["Si", 0.8333, 0.5, 0.1604], ["Si", 0.0, 0.8333, 0.1604], ["Si", 0.0, 0.3333, 0.1604], ["C", 1.0, 0.5, 0.1736], ["C", 0.1667, 0.8333, 0.1736], ["C", 0.0, 0.0, 0.1736], ["C", 0.1667, 0.3333, 0.1736], ["C", 0.3333, 0.6667, 0.1736], ["C", 0.3333, 0.1667, 0.1736], ["C", 0.5, 0.5, 0.1736], ["C", 0.6667, 0.8333, 0.1736], ["C", 0.5, 1.0, 0.1736], ["C", 0.6667, 0.3333, 0.1736], ["C", 0.8333, 0.6667, 0.1736], ["C", 0.8333, 0.1667, 0.1736], ["Si", 1.0, 0.5, 0.2139], ["Si", 0.1667, 0.8333, 0.2139], ["Si", 0.0, 0.0, 0.2139], ["Si", 0.1667, 0.3333, 0.2139], ["Si", 0.3333, 0.6667, 0.2139], ["Si", 0.3333, 0.1667, 0.2139], ["Si", 0.5, 0.5, 0.2139], ["Si", 0.6667, 0.8333, 0.2139], ["Si", 0.5, 1.0, 0.2139], ["Si", 0.6667, 0.3333, 0.2139], ["Si", 0.8333, 0.6667, 0.2139], ["Si", 0.8333, 0.1667, 0.2139], ["C", 0.1667, 0.6667, 0.2273], ["C", 0.3333, 0.0, 0.2273], ["C", 0.1667, 0.1667, 0.2273], ["C", 0.3333, 0.5, 0.2273], ["C", 0.5, 0.8333, 0.2273], ["C", 0.5, 0.3333, 0.2273], ["C", 0.6667, 0.6667, 0.2273], ["C", 0.8333, 0.0, 0.2273], ["C", 0.6667, 0.1667, 0.2273], ["C", 0.8333, 0.5, 0.2273], ["C", 0.0, 0.8333, 0.2273], ["C", 0.0, 0.3333, 0.2273], ["H", 0.1667, 0.6667, 0.25], ["H", 0.3333, 0.0, 0.25], ["H", 0.1667, 0.1667, 0.25], ["H", 0.3333, 0.5, 0.25], ["H", 0.5, 0.8333, 0.25], ["H", 0.5, 0.3333, 0.25], ["H", 0.6667, 0.6667, 0.25], ["H", 0.8333, 0.0, 0.25], ["H", 0.6667, 0.1667, 0.25], ["H", 0.8333, 0.5, 0.25], ["H", 0.0, 0.8333, 0.25], ["H", 0.0, 0.3333, 0.25], ["O", 0.1758, 0.5289, 0.7581], ["O", 0.7701, 0.6368, 0.8624], ["O", 0.6802, 0.3517, 0.6171], ["O", 0.9656, 0.8404, 0.6599], ["Ti", 0.9837, 0.1476, 0.9444], ["O", 0.4887, 0.5134, 0.6131], ["O", 0.9384, 0.9765, 0.7322], ["O", 0.7929, 0.641, 0.9636], ["P", 0.4991, 0.168, 0.9527], ["P", 0.3614, 0.5187, 0.6279], ["Ti", 0.4726, 0.3249, 0.8974], ["O", 0.4896, 0.7997, 0.8165], ["O", 0.3505, 0.3145, 0.6793], ["P", 0.3899, 0.0269, 0.7161], ["P", 0.8771, 0.8198, 0.7464], ["O", 0.7044, 0.0601, 0.8152], ["O", 0.615, 0.9298, 0.7692], ["O", 0.165, 0.3244, 0.8628], ["O", 0.4447, 0.6931, 0.7524], ["O", 0.9848, 0.241, 0.7401], ["O", 0.8853, 0.4844, 0.7324], ["O", 0.9901, 0.4773, 0.8393], ["O", 0.7114, 0.767, 0.753], ["O", 0.3634, 0.038, 0.6589], ["P", 0.9915, 0.9794, 0.6496], ["O", 0.4977, 0.1769, 0.9214], ["O", 0.0843, 0.2309, 0.9106], ["O", 0.9563, 0.1811, 0.8322], ["O", 0.9616, 0.5116, 0.6199], ["O", 0.3543, 0.4187, 0.9021], ["O", 0.2887, 0.5155, 0.7128], ["O", 0.3773, 0.0149, 0.7494], ["P", 0.3117, 0.5349, 0.7435], ["O", 0.8171, 0.1398, 0.6176], ["O", 0.1327, 0.1105, 0.6617], ["O", 0.3669, 0.8676, 0.7075], ["O", 0.4731, 0.0057, 0.6138], ["O", 0.9736, 0.5432, 0.7879], ["O", 0.3036, 0.6677, 0.966], ["P", 0.0518, 0.1458, 0.7404], ["O", 0.3474, 0.648, 0.6165], ["O", 0.3503, 0.4361, 0.7603], ["P", 0.5609, 0.9333, 0.8007], ["P", 0.9288, 0.5395, 0.82], ["O", 0.7573, 0.4518, 0.8185], ["O", 0.1983, 0.1769, 0.824], ["O", 0.8234, 0.9868, 0.9251], ["O", 0.5511, 0.5502, 0.7042], ["O", 0.1535, 0.1603, 0.7634], ["O", 0.4076, 0.5449, 0.6587], ["O", 0.0105, 0.0075, 0.6166], ["O", 0.4074, 0.1995, 0.7849], ["O", 0.5231, 0.5281, 0.9651], ["O", 0.3635, 0.17, 0.9659], ["P", 0.1685, 0.6685, 0.9512], ["O", 0.4676, 0.0103, 0.7965], ["O", 0.671, 0.8499, 0.9669], ["O", 0.8939, 0.2752, 0.7894], ["P", 0.4882, 0.129, 0.7729], ["O", 0.2206, 0.3779, 0.6178], ["P", 0.6728, 0.866, 0.9331], ["Ti", 0.6366, 0.5115, 0.8324], ["O", 0.8489, 0.1723, 0.9658], ["O", 0.2714, 0.1783, 0.8879], ["O", 0.185, 0.7523, 0.6653], ["O", 0.5459, 0.8642, 0.9217], ["O", 0.1124, 0.3315, 0.6718], ["O", 0.7399, 0.7, 0.8168], ["O", 0.0052, 0.014, 0.9657], ["P", 0.215, 0.2847, 0.8911], ["O", 0.549, 0.3726, 0.8656], ["O", 0.1852, 0.3831, 0.8092], ["O", 0.6262, 0.0006, 0.6568], ["O", 0.9429, 0.9077, 0.8485], ["O", 0.6276, 0.8879, 0.7167], ["O", 0.8604, 0.7118, 0.7199], ["P", 0.6553, 0.5864, 0.9438], ["O", 0.1485, 0.1822, 0.7118], ["O", 0.6373, 0.2185, 0.7633], ["O", 0.3447, 0.1517, 0.6142], ["O", 0.9729, 0.703, 0.8271], ["P", 0.9185, 0.6047, 0.7115], ["O", 0.6299, 0.4689, 0.9237], ["Ti", 0.9765, 0.4193, 0.7615], ["O", 0.6008, 0.4613, 0.6579], ["P", 0.8646, 0.133, 0.803], ["O", 0.2045, 0.8815, 0.6159], ["O", 0.0309, 0.5334, 0.9661], ["O", 0.685, 0.867, 0.6174], ["P", 0.2106, 0.8131, 0.6935], ["O", 0.5056, 0.1641, 0.7058], ["P", 0.4945, 0.4711, 0.6779], ["Ti", 0.3165, 0.311, 0.7916], ["O", 0.8125, 0.6493, 0.6167], ["O", 0.6724, 0.7151, 0.926], ["P", 0.1268, 0.2645, 0.8312], ["O", 0.0897, 0.7028, 0.7148], ["O", 0.1662, 0.6692, 0.9207], ["O", 0.6367, 0.3016, 0.9662], ["O", 0.4977, 0.0317, 0.9653], ["P", 0.1797, 0.2502, 0.6817], ["P", 0.7356, 0.0038, 0.6384], ["P", 0.5992, 0.8205, 0.7444], ["O", 0.223, 0.9638, 0.705], ["P", 0.3465, 0.0171, 0.6287], ["O", 0.4662, 0.4364, 0.8131], ["P", 0.8641, 0.7561, 0.84], ["Ti", 0.7972, 0.5085, 0.6409], ["O", 0.9604, 0.8065, 0.7692], ["O", 0.8647, 0.0109, 0.6565], ["O", 0.8909, 0.0334, 0.7863], ["O", 0.8708, 0.5535, 0.6812], ["O", 0.1405, 0.3049, 0.9653], ["O", 0.1699, 0.8058, 0.9661]]}, "structure_after_r2scan": {"lattice_angstrom": [[9.228, 5.328, 0.0], [-9.228, 5.328, 0.0], [0.0, 0.0, 47.093]], "sites_fractional": [["Si", 0.992, 0.5018, 0.5857], ["Si", 0.1713, 0.8387, 0.5816], ["Si", 0.0014, 0.9984, 0.5821], ["Si", 0.1728, 0.3382, 0.5824], ["Si", 0.3347, 0.6651, 0.5816], ["Si", 0.3364, 0.1659, 0.5804], ["Si", 0.5014, 0.502, 0.5787], ["Si", 0.6703, 0.8384, 0.5821], ["Si", 0.4965, 0.001, 0.5798], ["Si", 0.6701, 0.3346, 0.5826], ["Si", 0.8289, 0.6609, 0.5821], ["Si", 0.8316, 0.1619, 0.5831], ["C", 0.1663, 0.6663, 0.571], ["C", 0.333, 0.0009, 0.5658], ["C", 0.168, 0.1684, 0.5696], ["C", 0.3333, 0.5009, 0.5667], ["C", 0.5005, 0.8336, 0.5692], ["C", 0.5023, 0.3344, 0.5685], ["C", 0.6678, 0.6708, 0.5684], ["C", 0.8366, 0.0008, 0.5683], ["C", 0.668, 0.1662, 0.569], ["C", 0.8327, 0.4993, 0.5677], ["C", 0.9995, 0.831, 0.5696], ["C", 0.0004, 0.3345, 0.5721], ["Si", 0.1659, 0.6661, 0.5295], ["Si", 0.333, 0.0, 0.5273], ["Si", 0.1667, 0.1671, 0.5288], ["Si", 0.3327, 0.5, 0.5276], ["Si", 0.4999, 0.833, 0.5286], ["Si", 0.5009, 0.3332, 0.5283], ["Si", 0.6674, 0.668, 0.5284], ["Si", 0.8339, 0.0, 0.5285], ["Si", 0.6673, 0.167, 0.5287], ["Si", 0.8334, 0.4997, 0.5285], ["Si", 0.9996, 0.8324, 0.5289], ["Si", 0.9997, 0.3337, 0.5298], ["C", 0.1667, 0.5, 0.5152], ["C", 0.3333, 0.8333, 0.5152], ["C", 0.1667, 1.0, 0.5152], ["C", 0.3333, 0.3333, 0.5152], ["C", 0.5, 0.6667, 0.5152], ["C", 0.5, 0.1667, 0.5152], ["C", 0.6667, 0.5, 0.5152], ["C", 0.8333, 0.8333, 0.5152], ["C", 0.6667, 1.0, 0.5152], ["C", 0.8333, 0.3333, 0.5152], ["C", 0.0, 0.6667, 0.5152], ["C", 0.0, 0.1667, 0.5152], ["Si", 0.1667, 0.5, 0.475], ["Si", 0.3333, 0.8333, 0.475], ["Si", 0.1667, 1.0, 0.475], ["Si", 0.3333, 0.3333, 0.475], ["Si", 0.5, 0.6667, 0.475], ["Si", 0.5, 0.1667, 0.475], ["Si", 0.6667, 0.5, 0.475], ["Si", 0.8333, 0.8333, 0.475], ["Si", 0.6667, 1.0, 0.475], ["Si", 0.8333, 0.3333, 0.475], ["Si", 0.0, 0.6667, 0.475], ["Si", 0.0, 0.1667, 0.475], ["C", 0.1667, 0.6667, 0.4616], ["C", 0.3333, 0.0, 0.4616], ["C", 0.1667, 0.1667, 0.4616], ["C", 0.3333, 0.5, 0.4616], ["C", 0.5, 0.8333, 0.4616], ["C", 0.5, 0.3333, 0.4616], ["C", 0.6667, 0.6667, 0.4616], ["C", 0.8333, 0.0, 0.4616], ["C", 0.6667, 0.1667, 0.4616], ["C", 0.8333, 0.5, 0.4616], ["C", 0.0, 0.8333, 0.4616], ["C", 0.0, 0.3333, 0.4616], ["Si", 0.1667, 0.6667, 0.4215], ["Si", 0.3333, 0.0, 0.4215], ["Si", 0.1667, 0.1667, 0.4215], ["Si", 0.3333, 0.5, 0.4215], ["Si", 0.5, 0.8333, 0.4215], ["Si", 0.5, 0.3333, 0.4215], ["Si", 0.6667, 0.6667, 0.4215], ["Si", 0.8333, 0.0, 0.4215], ["Si", 0.6667, 0.1667, 0.4215], ["Si", 0.8333, 0.5, 0.4215], ["Si", 0.0, 0.8333, 0.4215], ["Si", 0.0, 0.3333, 0.4215], ["C", 1.0, 0.5, 0.4083], ["C", 0.1667, 0.8333, 0.4083], ["C", 0.0, 0.0, 0.4083], ["C", 0.1667, 0.3333, 0.4083], ["C", 0.3333, 0.6667, 0.4083], ["C", 0.3333, 0.1667, 0.4083], ["C", 0.5, 0.5, 0.4083], ["C", 0.6667, 0.8333, 0.4083], ["C", 0.5, 1.0, 0.4083], ["C", 0.6667, 0.3333, 0.4083], ["C", 0.8333, 0.6667, 0.4083], ["C", 0.8333, 0.1667, 0.4083], ["Si", 1.0, 0.5, 0.3681], ["Si", 0.1667, 0.8333, 0.3681], ["Si", 0.0, 0.0, 0.3681], ["Si", 0.1667, 0.3333, 0.3681], ["Si", 0.3333, 0.6667, 0.3681], ["Si", 0.3333, 0.1667, 0.3681], ["Si", 0.5, 0.5, 0.3681], ["Si", 0.6667, 0.8333, 0.3681], ["Si", 0.5, 1.0, 0.3681], ["Si", 0.6667, 0.3333, 0.3681], ["Si", 0.8333, 0.6667, 0.3681], ["Si", 0.8333, 0.1667, 0.3681], ["C", 0.1667, 0.6667, 0.3547], ["C", 0.3333, 0.0, 0.3547], ["C", 0.1667, 0.1667, 0.3547], ["C", 0.3333, 0.5, 0.3547], ["C", 0.5, 0.8333, 0.3547], ["C", 0.5, 0.3333, 0.3547], ["C", 0.6667, 0.6667, 0.3547], ["C", 0.8333, 0.0, 0.3547], ["C", 0.6667, 0.1667, 0.3547], ["C", 0.8333, 0.5, 0.3547], ["C", 0.0, 0.8333, 0.3547], ["C", 0.0, 0.3333, 0.3547], ["H", 0.1667, 0.6667, 0.3319], ["H", 0.3333, 0.0, 0.3319], ["H", 0.1667, 0.1667, 0.3319], ["H", 0.3333, 0.5, 0.3319], ["H", 0.5, 0.8333, 0.3319], ["H", 0.5, 0.3333, 0.3319], ["H", 0.6667, 0.6667, 0.3319], ["H", 0.8333, 0.0, 0.3319], ["H", 0.6667, 0.1667, 0.3319], ["H", 0.8333, 0.5, 0.3319], ["H", 0.0, 0.8333, 0.3319], ["H", 0.0, 0.3333, 0.3319], ["Si", 0.0034, 0.5021, 0.0006], ["Si", 0.165, 0.8279, 0.0004], ["Si", 0.0001, 0.0003, 0.9997], ["Si", 0.1617, 0.3282, 0.9987], ["Si", 0.3278, 0.6653, 0.0003], ["Si", 0.3338, 0.1662, 0.001], ["Si", 0.501, 0.5039, 0.0001], ["Si", 0.6681, 0.8378, 0.0007], ["Si", 0.4985, 0.0012, 0.0009], ["Si", 0.6632, 0.3278, 0.0011], ["Si", 0.8247, 0.6615, 0.9986], ["Si", 0.8357, 0.1678, 0.9999], ["C", 0.1657, 0.6661, 0.0153], ["C", 0.3304, 0.9977, 0.0136], ["C", 0.1679, 0.1656, 0.0133], ["C", 0.3315, 0.4986, 0.0117], ["C", 0.4976, 0.8332, 0.0125], ["C", 0.4999, 0.3356, 0.0134], ["C", 0.6659, 0.6688, 0.0135], ["C", 0.8346, 0.0012, 0.0139], ["C", 0.6668, 0.1647, 0.0139], ["C", 0.8312, 0.4979, 0.0118], ["C", 0.996, 0.8288, 0.0113], ["C", 0.0001, 0.3349, 0.0135], ["Si", 0.1666, 0.6664, 0.0542], ["Si", 0.3323, 0.9991, 0.0536], ["Si", 0.1669, 0.1665, 0.0533], ["Si", 0.3325, 0.4993, 0.0528], ["Si", 0.4993, 0.8334, 0.0533], ["Si", 0.4997, 0.334, 0.0536], ["Si", 0.6669, 0.6672, 0.0535], ["Si", 0.8338, 0.0004, 0.0535], ["Si", 0.6672, 0.1662, 0.0537], ["Si", 0.8329, 0.4995, 0.053], ["Si", 0.9987, 0.8321, 0.0527], ["Si", 0.0002, 0.3337, 0.0533], ["C", 0.1667, 0.5, 0.0667], ["C", 0.3333, 0.8333, 0.0667], ["C", 0.1667, 1.0, 0.0667], ["C", 0.3333, 0.3333, 0.0667], ["C", 0.5, 0.6667, 0.0667], ["C", 0.5, 0.1667, 0.0667], ["C", 0.6667, 0.5, 0.0667], ["C", 0.8333, 0.8333, 0.0667], ["C", 0.6667, 1.0, 0.0667], ["C", 0.8333, 0.3333, 0.0667], ["C", 0.0, 0.6667, 0.0667], ["C", 0.0, 0.1667, 0.0667], ["Si", 0.1667, 0.5, 0.1069], ["Si", 0.3333, 0.8333, 0.1069], ["Si", 0.1667, 1.0, 0.1069], ["Si", 0.3333, 0.3333, 0.1069], ["Si", 0.5, 0.6667, 0.1069], ["Si", 0.5, 0.1667, 0.1069], ["Si", 0.6667, 0.5, 0.1069], ["Si", 0.8333, 0.8333, 0.1069], ["Si", 0.6667, 1.0, 0.1069], ["Si", 0.8333, 0.3333, 0.1069], ["Si", 0.0, 0.6667, 0.1069], ["Si", 0.0, 0.1667, 0.1069], ["C", 0.1667, 0.6667, 0.1203], ["C", 0.3333, 0.0, 0.1203], ["C", 0.1667, 0.1667, 0.1203], ["C", 0.3333, 0.5, 0.1203], ["C", 0.5, 0.8333, 0.1203], ["C", 0.5, 0.3333, 0.1203], ["C", 0.6667, 0.6667, 0.1203], ["C", 0.8333, 0.0, 0.1203], ["C", 0.6667, 0.1667, 0.1203], ["C", 0.8333, 0.5, 0.1203], ["C", 0.0, 0.8333, 0.1203], ["C", 0.0, 0.3333, 0.1203], ["Si", 0.1667, 0.6667, 0.1604], ["Si", 0.3333, 0.0, 0.1604], ["Si", 0.1667, 0.1667, 0.1604], ["Si", 0.3333, 0.5, 0.1604], ["Si", 0.5, 0.8333, 0.1604], ["Si", 0.5, 0.3333, 0.1604], ["Si", 0.6667, 0.6667, 0.1604], ["Si", 0.8333, 0.0, 0.1604], ["Si", 0.6667, 0.1667, 0.1604], ["Si", 0.8333, 0.5, 0.1604], ["Si", 0.0, 0.8333, 0.1604], ["Si", 0.0, 0.3333, 0.1604], ["C", 1.0, 0.5, 0.1736], ["C", 0.1667, 0.8333, 0.1736], ["C", 0.0, 0.0, 0.1736], ["C", 0.1667, 0.3333, 0.1736], ["C", 0.3333, 0.6667, 0.1736], ["C", 0.3333, 0.1667, 0.1736], ["C", 0.5, 0.5, 0.1736], ["C", 0.6667, 0.8333, 0.1736], ["C", 0.5, 1.0, 0.1736], ["C", 0.6667, 0.3333, 0.1736], ["C", 0.8333, 0.6667, 0.1736], ["C", 0.8333, 0.1667, 0.1736], ["Si", 1.0, 0.5, 0.2139], ["Si", 0.1667, 0.8333, 0.2139], ["Si", 0.0, 0.0, 0.2139], ["Si", 0.1667, 0.3333, 0.2139], ["Si", 0.3333, 0.6667, 0.2139], ["Si", 0.3333, 0.1667, 0.2139], ["Si", 0.5, 0.5, 0.2139], ["Si", 0.6667, 0.8333, 0.2139], ["Si", 0.5, 1.0, 0.2139], ["Si", 0.6667, 0.3333, 0.2139], ["Si", 0.8333, 0.6667, 0.2139], ["Si", 0.8333, 0.1667, 0.2139], ["C", 0.1667, 0.6667, 0.2273], ["C", 0.3333, 0.0, 0.2273], ["C", 0.1667, 0.1667, 0.2273], ["C", 0.3333, 0.5, 0.2273], ["C", 0.5, 0.8333, 0.2273], ["C", 0.5, 0.3333, 0.2273], ["C", 0.6667, 0.6667, 0.2273], ["C", 0.8333, 0.0, 0.2273], ["C", 0.6667, 0.1667, 0.2273], ["C", 0.8333, 0.5, 0.2273], ["C", 0.0, 0.8333, 0.2273], ["C", 0.0, 0.3333, 0.2273], ["H", 0.1667, 0.6667, 0.25], ["H", 0.3333, 0.0, 0.25], ["H", 0.1667, 0.1667, 0.25], ["H", 0.3333, 0.5, 0.25], ["H", 0.5, 0.8333, 0.25], ["H", 0.5, 0.3333, 0.25], ["H", 0.6667, 0.6667, 0.25], ["H", 0.8333, 0.0, 0.25], ["H", 0.6667, 0.1667, 0.25], ["H", 0.8333, 0.5, 0.25], ["H", 0.0, 0.8333, 0.25], ["H", 0.0, 0.3333, 0.25], ["O", 0.1695, 0.4794, 0.7584], ["O", 0.7595, 0.5916, 0.8608], ["O", 0.6808, 0.3391, 0.6169], ["O", 0.9464, 0.8108, 0.6566], ["Ti", 0.9814, 0.1442, 0.9442], ["O", 0.4867, 0.509, 0.6133], ["O", 0.9348, 0.9321, 0.7306], ["O", 0.7881, 0.6349, 0.9633], ["P", 0.498, 0.1628, 0.9529], ["P", 0.3582, 0.51, 0.6285], ["Ti", 0.4682, 0.3088, 0.8972], ["O", 0.4842, 0.7422, 0.8179], ["O", 0.3446, 0.2877, 0.6773], ["P", 0.3776, 0.9761, 0.717], ["P", 0.8758, 0.776, 0.7454], ["O", 0.6957, 0.0051, 0.8153], ["O", 0.6045, 0.8702, 0.7702], ["O", 0.1562, 0.2854, 0.8611], ["O", 0.4398, 0.6354, 0.7522], ["O", 0.9799, 0.1937, 0.7404], ["O", 0.8789, 0.4363, 0.7313], ["O", 0.9868, 0.4269, 0.839], ["O", 0.7093, 0.719, 0.7517], ["O", 0.3549, 0.0218, 0.6595], ["P", 0.9823, 0.9569, 0.6491], ["O", 0.4971, 0.1674, 0.9217], ["O", 0.0809, 0.2256, 0.9104], ["O", 0.9487, 0.1283, 0.8314], ["O", 0.9611, 0.5068, 0.6192], ["O", 0.3496, 0.4035, 0.8993], ["O", 0.2764, 0.4618, 0.7128], ["O", 0.3683, 0.9471, 0.7499], ["P", 0.3025, 0.4803, 0.7435], ["O", 0.8182, 0.1326, 0.6178], ["O", 0.1236, 0.0737, 0.6636], ["O", 0.3598, 0.8243, 0.7043], ["O", 0.4704, 0.9997, 0.614], ["O", 0.9655, 0.4912, 0.7876], ["O", 0.3013, 0.665, 0.9657], ["P", 0.0471, 0.0988, 0.7402], ["O", 0.3458, 0.6409, 0.6172], ["O", 0.3375, 0.3765, 0.7592], ["P", 0.552, 0.8746, 0.8016], ["P", 0.9232, 0.4879, 0.8199], ["O", 0.7514, 0.3997, 0.8189], ["O", 0.1942, 0.1296, 0.825], ["O", 0.8214, 0.9813, 0.9249], ["O", 0.5432, 0.5163, 0.7047], ["O", 0.142, 0.1035, 0.7637], ["O", 0.3986, 0.5251, 0.6595], ["O", 0.0093, 0.0015, 0.6167], ["O", 0.3878, 0.1312, 0.7847], ["O", 0.5192, 0.5237, 0.9648], ["O", 0.3627, 0.1662, 0.9658], ["P", 0.166, 0.6657, 0.9509], ["O", 0.4552, 0.9478, 0.7975], ["O", 0.6703, 0.8449, 0.9666], ["O", 0.8821, 0.223, 0.7893], ["P", 0.4746, 0.065, 0.7737], ["O", 0.2178, 0.371, 0.6177], ["P", 0.6703, 0.8613, 0.9329], ["Ti", 0.6287, 0.4626, 0.8303], ["O", 0.8462, 0.1696, 0.9656], ["O", 0.2623, 0.1552, 0.891], ["O", 0.1724, 0.7248, 0.6627], ["O", 0.5437, 0.8617, 0.922], ["O", 0.098, 0.2908, 0.6727], ["O", 0.7365, 0.6469, 0.8139], ["O", 0.004, 0.0112, 0.9655], ["P", 0.2091, 0.2643, 0.8907], ["O", 0.5365, 0.3329, 0.8648], ["O", 0.1737, 0.3272, 0.8069], ["O", 0.6266, 0.9959, 0.6568], ["O", 0.9334, 0.8591, 0.8454], ["O", 0.6161, 0.8382, 0.7173], ["O", 0.8633, 0.6704, 0.7187], ["P", 0.6507, 0.5799, 0.9434], ["O", 0.1537, 0.1504, 0.7127], ["O", 0.6235, 0.157, 0.7645], ["O", 0.3442, 0.1467, 0.6149], ["O", 0.9663, 0.6507, 0.8268], ["P", 0.9146, 0.5579, 0.7107], ["O", 0.6244, 0.4619, 0.9234], ["Ti", 0.9708, 0.3683, 0.7616], ["O", 0.5951, 0.4461, 0.6567], ["P", 0.8545, 0.0804, 0.8024], ["O", 0.2017, 0.8769, 0.6157], ["O", 0.029, 0.5312, 0.966], ["O", 0.6825, 0.8609, 0.6171], ["P", 0.2012, 0.7711, 0.692], ["O", 0.4883, 0.1192, 0.7085], ["P", 0.4873, 0.4458, 0.6777], ["Ti", 0.306, 0.2517, 0.7907], ["O", 0.8016, 0.6345, 0.6159], ["O", 0.6678, 0.7093, 0.9257], ["P", 0.1185, 0.2152, 0.8302], ["O", 0.0869, 0.6481, 0.7125], ["O", 0.1625, 0.6639, 0.9204], ["O", 0.6351, 0.2975, 0.9661], ["O", 0.4967, 0.0271, 0.9657], ["P", 0.1745, 0.2185, 0.6826], ["P", 0.7351, 0.9964, 0.6386], ["P", 0.5916, 0.7673, 0.7446], ["O", 0.2096, 0.9143, 0.7062], ["P", 0.3434, 0.01, 0.6293], ["O", 0.4589, 0.3823, 0.8108], ["P", 0.8561, 0.7062, 0.8381], ["Ti", 0.7959, 0.4978, 0.6404], ["O", 0.9614, 0.7651, 0.7679], ["O", 0.8603, 0.9949, 0.6565], ["O", 0.8805, 0.9826, 0.785], ["O", 0.8634, 0.5121, 0.6802], ["O", 0.1386, 0.302, 0.9651], ["O", 0.1681, 0.8034, 0.9658]]}, "definitions": "The barrier for holes is the channel's valence edge less the insulator's, and that for electrons is the insulator's conduction edge less the channel's. By our own rule, the glass's valence edge passes over one filled level for every 20 anions, which in oxides usually puts it 0.2 to 0.7 eV under the highest, and with nitrogen can put it further. Its conduction edge passes over up to as many empty levels that are spread over fewer than ten atoms.", "run_times": ["r²SCAN and HSE06 on the channel's crystal (8 atoms): 8 s on 16 vCPUs (Intel Xeon).", "melt, quench and vibrations of the glass with PET-MAD, 6 runs (102 atoms): 965 to 1,821 s each on 4 vCPUs (AMD EPYC, Intel Xeon).", "r²SCAN relaxation of the glass in the DFT code, 6 runs (102 atoms): 288 to 1,166 s each on 16 vCPUs (AMD EPYC, Intel Xeon).", "levels of the glass in the DFT code, once with HSE06 and twice with dielectric-dependent PBE0, 6 runs (102 atoms): 188 to 646 s each on 16 vCPUs (AMD EPYC, Intel Xeon).", "melt and quench of the insulator on the channel with PET-MAD, 10 runs (282 atoms): 1,175 to 1,915 s each on 16 vCPUs (AMD EPYC).", "r²SCAN relaxation of the stack in the DFT code, 10 runs (378 atoms): 286 to 850 s each on 16 vCPUs (AMD EPYC, Intel Xeon)."]}